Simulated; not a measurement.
{"material": "Rh₂P on AlAs(001)", "family": "metallic compounds on III–V and II–VI semiconductors", "design": {"semiconductor": "AlAs", "face": "(001)", "contact": "Rh2P"}, "name": "Rh₂P on AlAs(001)", "semiconductor": "AlAs", "semiconductor_face": "(001)", "contact": "Rh2P", "contact_structure": "relaxed from COD 1539071", "contact_space_group": "Fm-3m", "spin": "none, so any magnetic order is left out", "terminating_element": null, "segregated_element": null, "method": "Periodic cells of alternating semiconductor and contact, each with two interfaces and its own orientation of the contact, which takes the strain. The learned potential PET-MAD chose each cell's endings and arrangement. Our DFT code then relaxed all but the semiconductor's middle in r²SCAN (PAW, 480 eV). A barrier joins r²SCAN's Fermi level to the bulk's HSE06 band edges through the electrostatic potential in that middle, with spin–orbit coupling in the valence edge. It and the interface energy are means of the cell's two interfaces. The interface energy is against the bulk semiconductor and the strained contact, whose strain energy is the learned potential's, at the chemical potentials given, and against the pure element for any added atoms. A relaxation has settled once its forces are under 0.12 eV/Å and the next step promises under 0.03 eV, or once they are under 0.35 eV/Å and two steps have gained under 0.03 eV.", "check_against_measurements": {"summary": "This method failed its comparison with measurements on such contacts. Against 47 published barriers of cleanly laid contacts on III–V crystals, nearly all pure metals and two on an antimony-covered face, it was 0.30 eV off (root mean square), and 0.19 eV too low on average. The difference between two contacts on one crystal was 0.22 eV off, which is worse than the 0.17 eV of predicting none, though the difference between two semiconductors under one metal did beat that. These compounds, the ordered alloys and interface energies are unchecked. So these values are this method's, and aren't known to be a real contact's.", "properties": {}}, "notes": ["arsenic's chemical potential is against its layers as r²SCAN relaxed them, which lie much further apart than in grey arsenic", "every interface is clean and at 0 K; the search lets the outer 3 to 4 Å of each crystal mix, which for a reactive metal can take up most or all of the contact, as that may be only 11 Å thick", "the search is short and can miss the lowest arrangement, and the barriers have no image lowering or band bending", "the k-mesh is shifted to leave out the zone's centre, so states at a band's very edge aren't sampled; a negative barrier means that the Fermi level lies in the band, and its size is rough", "VASP supplied the band edges' small steps from the k-mesh to the true extrema, and the spin–orbit shift"], "electron_barrier_eV": 0.89, "hole_barrier_eV": 1.1, "hse06_band_gap_eV": 1.99, "interface_energy_J_per_m2": 0.97, "values_are": "means over the cells", "cells_without_a_result": 0, "barrier_standard_error_eV": 0.1, "barrier_standard_error_is": "from the 0.14 eV by which such a contact's cells usually scatter", "chemical_potentials_against_the_elements_eV": {"Al": -0.63, "As": -0.63, "Rh": -0.63, "P": -1.27}, "cells": [{"contact_face": "(100)", "contact_strains_percent": [3.1, 3.1], "area_angstrom2": 64.4, "formula": "Al40As36P24Rh40", "electron_barrier_eV": 0.87, "hole_barrier_eV": 1.13, "interface_energy_J_per_m2": 0.86, "k_mesh": [4, 4, 1], "largest_force_eV_per_angstrom": 0.046, "relaxation_settled": true, "thickest_mixed_layer_angstrom": 0.0, "contact_atoms": 64, "contact_atoms_over_3.6_angstrom_from_the_semiconductors": 48, "structure_from_the_learned_potential": {"lattice_angstrom": [[8.028, 0.0, 0.0], [0.0, 8.028, 0.0], [2.012, -2.005, 41.693]], "species": ["P", "P", "P", "P", "Rh", "Rh", "Rh", "Rh", "Rh", "Rh", "Rh", "Rh", "P", "P", "P", "P", "Al", "Al", "Al", "Al", "As", "As", "As", "As", "Al", "Al", "Al", "Al", "As", "As", "As", "As", "Al", "Al", "Al", "Al", "As", "As", "As", "As", "Al", "Al", "Al", "Al", "As", "As", "As", "As", "Al", "Al", "Al", "Al", "As", "As", "As", "As", "Al", "Al", "Al", "Al", "As", "As", "As", "As", "Al", "Al", "Al", "Al", "As", "As", "As", "As", "Al", "Al", "Al", "Al", "As", "As", "As", "As", "Al", "Al", "Al", "Al", "As", "As", "As", "As", "Al", "Al", "Al", "Al", "P", "P", "P", "P", "Rh", "Rh", "Rh", "Rh", "Rh", "Rh", "Rh", "Rh", "P", "P", "P", "P", "Rh", "Rh", "Rh", "Rh", "Rh", "Rh", "Rh", "Rh", "P", "P", "P", "P", "Rh", "Rh", "Rh", "Rh", "Rh", "Rh", "Rh", "Rh", "P", "P", "P", "P", "Rh", "Rh", "Rh", "Rh", "Rh", "Rh", "Rh", "Rh"], "cartesian_positions_angstrom": [[8.027, 2.002, -16.794], [4.013, 2.002, -16.794], [4.013, 6.016, -16.794], [8.027, 6.016, -16.794], [2.006, 6.015, -15.382], [2.005, 2.002, -15.382], [6.019, 2.002, -15.382], [6.019, 6.015, -15.382], [8.027, 8.021, -15.364], [4.013, 8.021, -15.364], [8.027, 4.007, -15.364], [4.013, 4.007, -15.364], [6.02, 8.022, -14.18], [6.02, 4.008, -14.18], [2.006, 8.022, -14.18], [2.006, 4.008, -14.18], [8.028, 8.029, -12.762], [4.014, 4.015, -12.762], [4.014, 8.029, -12.762], [8.028, 4.015, -12.762], [4.012, 6.022, -11.363], [8.026, 2.008, -11.362], [4.012, 2.008, -11.363], [8.026, 6.022, -11.363], [6.019, 2.007, -9.938], [2.006, 2.007, -9.938], [2.006, 6.021, -9.938], [6.019, 6.021, -9.938], [6.02, 8.027, -8.529], [2.006, 4.014, -8.528], [6.02, 4.014, -8.529], [2.006, 8.027, -8.528], [4.014, 4.014, -7.097], [8.027, 4.014, -7.096], [4.014, 0.001, -7.097], [8.027, 0.0, -7.096], [4.014, 6.02, -5.683], [4.014, 2.007, -5.682], [8.028, 6.02, -5.682], [8.028, 2.006, -5.682], [6.021, 2.007, -4.257], [6.021, 6.021, -4.257], [2.007, 2.007, -4.257], [2.007, 6.021, -4.257], [6.021, 4.014, -2.838], [6.021, 0.0, -2.838], [2.007, 4.014, -2.838], [2.007, 0.0, -2.838], [0.0, 0.0, -1.419], [0.0, 4.014, -1.419], [4.014, 0.0, -1.419], [4.014, 4.014, -1.419], [0.0, 2.007, 0.0], [0.0, 6.021, 0.0], [4.014, 2.007, 0.0], [4.014, 6.021, 0.0], [2.007, 6.021, 1.419], [2.007, 2.007, 1.419], [6.021, 6.021, 1.419], [6.021, 2.007, 1.419], [2.007, 0.0, 2.838], [2.007, 4.014, 2.838], [6.021, 0.0, 2.838], [6.021, 4.014, 2.838], [4.014, 4.014, 4.257], [4.014, 0.0, 4.257], [8.028, 4.014, 4.257], [8.028, 0.0, 4.257], [4.014, 6.02, 5.683], [4.014, 2.006, 5.683], [8.028, 6.02, 5.683], [8.028, 2.006, 5.683], [6.021, 2.007, 7.096], [6.021, 6.02, 7.096], [2.007, 6.02, 7.097], [2.007, 2.007, 7.097], [6.021, 8.027, 8.527], [6.021, 4.013, 8.528], [2.008, 4.013, 8.529], [2.008, 8.027, 8.528], [0.0, 8.027, 9.937], [0.0, 4.013, 9.937], [4.015, 8.027, 9.937], [4.015, 4.013, 9.937], [0.002, 6.02, 11.362], [0.002, 2.006, 11.362], [4.015, 2.006, 11.362], [4.015, 6.02, 11.362], [6.022, 6.018, 12.762], [6.022, 2.004, 12.762], [2.008, 2.004, 12.762], [2.008, 6.018, 12.762], [2.006, 4.012, 14.181], [2.006, 8.026, 14.181], [6.02, 8.026, 14.181], [6.02, 4.012, 14.181], [2.007, 6.02, 15.365], [2.007, 2.006, 15.365], [6.021, 6.02, 15.365], [6.021, 2.006, 15.365], [-0.0, 8.027, 15.384], [4.013, 4.013, 15.384], [4.013, 8.027, 15.384], [-0.0, 4.013, 15.384], [0.001, 6.02, 16.796], [4.015, 6.02, 16.796], [4.015, 2.007, 16.796], [0.001, 2.007, 16.796], [6.022, 6.018, 18.12], [6.022, 2.004, 18.12], [2.008, 6.018, 18.12], [2.008, 2.004, 18.12], [4.016, 8.025, 18.131], [4.016, 4.011, 18.131], [0.002, 8.025, 18.131], [0.002, 4.011, 18.131], [2.009, 4.012, 19.493], [2.009, 8.026, 19.493], [6.022, 4.012, 19.493], [6.022, 8.026, 19.493], [4.015, 4.011, 20.848], [4.015, 8.024, 20.848], [0.002, 4.011, 20.848], [0.002, 8.024, 20.848], [2.009, 6.017, 20.847], [2.009, 2.003, 20.847], [6.023, 6.017, 20.847], [6.023, 2.003, 20.847], [0.003, 2.004, 22.201], [0.003, 6.018, 22.201], [4.017, 2.004, 22.201], [4.017, 6.018, 22.201], [2.01, 2.003, 23.575], [2.01, 6.016, 23.575], [6.024, 2.003, 23.575], [6.024, 6.016, 23.575], [0.005, 4.01, 23.564], [0.005, 8.023, 23.564], [4.019, 4.01, 23.564], [4.019, 8.023, 23.564]]}, "structure_relaxed_in_r2scan": {"lattice_angstrom": [[8.028, 0.0, 0.0], [0.0, 8.028, 0.0], [2.013, -2.009, 41.657]], "species": ["P", "P", "P", "P", "Rh", "Rh", "Rh", "Rh", "Rh", "Rh", "Rh", "Rh", "P", "P", "P", "P", "Al", "Al", "Al", "Al", "As", "As", "As", "As", "Al", "Al", "Al", "Al", "As", "As", "As", "As", "Al", "Al", "Al", "Al", "As", "As", "As", "As", "Al", "Al", "Al", "Al", "As", "As", "As", "As", "Al", "Al", "Al", "Al", "As", "As", "As", "As", "Al", "Al", "Al", "Al", "As", "As", "As", "As", "Al", "Al", "Al", "Al", "As", "As", "As", "As", "Al", "Al", "Al", "Al", "As", "As", "As", "As", "Al", "Al", "Al", "Al", "As", "As", "As", "As", "Al", "Al", "Al", "Al", "P", "P", "P", "P", "Rh", "Rh", "Rh", "Rh", "Rh", "Rh", "Rh", "Rh", "P", "P", "P", "P", "Rh", "Rh", "Rh", "Rh", "Rh", "Rh", "Rh", "Rh", "P", "P", "P", "P", "Rh", "Rh", "Rh", "Rh", "Rh", "Rh", "Rh", "Rh", "P", "P", "P", "P", "Rh", "Rh", "Rh", "Rh", "Rh", "Rh", "Rh", "Rh"], "cartesian_positions_angstrom": [[8.028, 2.005, -16.798], [4.014, 2.005, -16.798], [4.014, 6.019, -16.798], [8.028, 6.019, -16.798], [2.007, 6.019, -15.366], [2.007, 2.005, -15.366], [6.021, 2.005, -15.366], [6.021, 6.019, -15.366], [8.028, 8.026, -15.355], [4.014, 8.026, -15.355], [8.028, 4.012, -15.355], [4.014, 4.012, -15.355], [6.021, 8.026, -14.172], [6.021, 4.012, -14.172], [2.007, 8.026, -14.172], [2.007, 4.012, -14.172], [8.028, 8.028, -12.773], [4.014, 4.014, -12.773], [4.014, 8.028, -12.773], [8.028, 4.014, -12.773], [4.014, 6.022, -11.373], [8.028, 2.008, -11.373], [4.014, 2.008, -11.373], [8.028, 6.022, -11.373], [6.021, 2.007, -9.954], [2.007, 2.007, -9.954], [2.007, 6.021, -9.954], [6.021, 6.021, -9.955], [6.021, 8.028, -8.529], [2.007, 4.014, -8.529], [6.021, 4.014, -8.529], [2.007, 8.028, -8.529], [4.014, 4.014, -7.106], [8.027, 4.014, -7.106], [4.014, 0.0, -7.106], [8.027, 0.0, -7.106], [4.014, 6.021, -5.681], [4.014, 2.007, -5.681], [8.028, 6.021, -5.681], [8.028, 2.007, -5.681], [6.021, 2.007, -4.257], [6.021, 6.021, -4.257], [2.007, 2.007, -4.257], [2.007, 6.021, -4.257], [6.021, 4.014, -2.838], [6.021, 0.0, -2.838], [2.007, 4.014, -2.838], [2.007, 0.0, -2.838], [0.0, 0.0, -1.419], [0.0, 4.014, -1.419], [4.014, 0.0, -1.419], [4.014, 4.014, -1.419], [0.0, 2.007, 0.0], [0.0, 6.021, 0.0], [4.014, 2.007, 0.0], [4.014, 6.021, 0.0], [2.007, 6.021, 1.419], [2.007, 2.007, 1.419], [6.021, 6.021, 1.419], [6.021, 2.007, 1.419], [2.007, 0.0, 2.838], [2.007, 4.014, 2.838], [6.021, 0.0, 2.838], [6.021, 4.014, 2.838], [4.014, 4.014, 4.257], [4.014, 0.0, 4.257], [8.028, 4.014, 4.257], [8.028, 0.0, 4.257], [4.014, 6.021, 5.683], [4.014, 2.007, 5.683], [8.028, 6.021, 5.682], [8.028, 2.007, 5.682], [6.022, 2.006, 7.109], [6.022, 6.02, 7.109], [2.008, 6.02, 7.109], [2.008, 2.006, 7.11], [6.022, 8.027, 8.534], [6.022, 4.013, 8.534], [2.009, 4.013, 8.535], [2.009, 8.027, 8.535], [0.002, 8.027, 9.962], [0.002, 4.013, 9.962], [4.016, 8.027, 9.962], [4.016, 4.013, 9.962], [0.002, 6.02, 11.382], [0.002, 2.006, 11.382], [4.016, 2.006, 11.383], [4.016, 6.02, 11.383], [6.023, 6.018, 12.785], [6.023, 2.005, 12.785], [2.009, 2.005, 12.785], [2.009, 6.018, 12.785], [2.009, 4.012, 14.186], [2.009, 8.026, 14.186], [6.023, 8.026, 14.186], [6.023, 4.012, 14.186], [2.009, 6.019, 15.369], [2.009, 2.006, 15.369], [6.023, 6.019, 15.369], [6.023, 2.006, 15.369], [0.002, 8.026, 15.381], [4.016, 4.013, 15.381], [4.016, 8.026, 15.381], [0.002, 4.013, 15.381], [0.003, 6.019, 16.813], [4.016, 6.019, 16.813], [4.016, 2.005, 16.813], [0.003, 2.005, 16.813], [6.024, 6.018, 18.116], [6.024, 2.005, 18.116], [2.01, 6.018, 18.116], [2.01, 2.005, 18.116], [4.017, 8.025, 18.133], [4.017, 4.011, 18.133], [0.003, 8.025, 18.133], [0.003, 4.011, 18.133], [2.01, 4.011, 19.482], [2.01, 8.025, 19.482], [6.024, 4.011, 19.482], [6.024, 8.025, 19.482], [4.018, 4.01, 20.837], [4.018, 8.024, 20.837], [0.004, 4.01, 20.837], [0.004, 8.024, 20.837], [2.011, 6.017, 20.837], [2.011, 2.004, 20.837], [6.025, 6.017, 20.837], [6.025, 2.004, 20.837], [0.005, 2.003, 22.192], [0.005, 6.017, 22.192], [4.019, 2.003, 22.192], [4.019, 6.017, 22.192], [2.013, 2.003, 23.557], [2.013, 6.017, 23.557], [6.026, 2.003, 23.557], [6.026, 6.017, 23.557], [0.006, 4.01, 23.541], [0.006, 8.024, 23.541], [4.02, 4.01, 23.541], [4.02, 8.024, 23.541]]}}, {"contact_face": "(110)", "contact_strains_percent": [3.1, -2.8], "area_angstrom2": 64.4, "formula": "Al34As28P20Rh42", "electron_barrier_eV": 0.91, "hole_barrier_eV": 1.08, "interface_energy_J_per_m2": 1.08, "k_mesh": [6, 2, 1], "largest_force_eV_per_angstrom": 0.144, "relaxation_settled": true, "thickest_mixed_layer_angstrom": 0.3, "contact_atoms": 62, "contact_atoms_over_3.6_angstrom_from_the_semiconductors": 35, "structure_from_the_learned_potential": {"lattice_angstrom": [[4.014, 4.014, 0.0], [-8.028, 8.028, 0.0], [-3.587, 3.786, 35.203]], "species": ["P", "Rh", "P", "Rh", "Rh", "P", "Rh", "Rh", "Rh", "P", "P", "P", "Rh", "Rh", "Rh", "Rh", "Rh", "Rh", "Al", "Al", "Al", "Al", "Al", "As", "As", "As", "As", "Al", "Al", "Al", "Al", "As", "As", "As", "As", "Al", "Al", "Al", "Al", "As", "As", "As", "As", "Al", "Al", "Al", "Al", "As", "As", "As", "As", "Al", "Al", "Al", "Al", "As", "As", "As", "As", "Al", "Al", "Al", "Al", "As", "As", "As", "As", "Al", "Al", "Al", "Al", "As", "As", "As", "As", "Al", "Al", "Al", "Al", "Rh", "Rh", "Rh", "Al", "Rh", "Rh", "Rh", "P", "P", "P", "Rh", "Rh", "P", "Rh", "P", "Rh", "Rh", "Rh", "P", "P", "P", "Rh", "Rh", "Rh", "Rh", "Rh", "Rh", "P", "P", "P", "Rh", "Rh", "Rh", "Rh", "Rh", "Rh", "P", "P", "P", "Rh", "Rh", "Rh", "Rh", "Rh", "Rh"], "cartesian_positions_angstrom": [[-3.319, 7.233, -13.881], [-0.354, 2.304, -13.85], [-0.659, 4.629, -13.838], [1.656, 4.281, -13.822], [-5.611, 7.598, -13.83], [-5.979, 9.958, -13.816], [-2.961, 4.91, -13.79], [-3.556, 9.539, -13.791], [-1.029, 6.991, -13.76], [2.682, 5.232, -12.0], [-6.602, 6.682, -11.982], [0.032, 7.978, -11.947], [-4.923, 10.933, -11.908], [-7.028, 9.011, -11.903], [0.283, 5.662, -11.717], [-4.174, 6.282, -11.69], [-1.592, 3.526, -11.652], [-2.334, 8.44, -11.378], [0.922, 3.328, -10.729], [-4.858, 8.638, -10.706], [-1.941, 5.917, -10.376], [1.517, 6.058, -9.666], [-5.417, 5.997, -9.619], [-1.991, 7.862, -8.627], [-2.023, 4.136, -8.537], [1.939, 3.966, -8.507], [-5.95, 8.074, -8.5], [4.006, 4.003, -7.15], [-0.001, 8.036, -7.115], [-3.968, 8.019, -7.092], [-0.032, 4.02, -7.066], [-0.015, 1.987, -5.699], [-0.012, 6.04, -5.676], [-4.01, 6.014, -5.676], [-3.99, 10.039, -5.702], [-2.007, 10.034, -4.257], [2.007, 2.007, -4.257], [-2.007, 2.007, -4.257], [-2.007, 6.021, -4.257], [-6.021, 8.028, -2.838], [2.007, 4.014, -2.838], [-2.007, 4.014, -2.838], [-2.007, 8.028, -2.838], [0.0, 8.028, -1.419], [-4.014, 8.028, -1.419], [0.0, 0.0, -1.419], [0.0, 4.014, -1.419], [-4.014, 6.021, 0.0], [-4.014, 10.034, 0.0], [0.0, 2.007, 0.0], [0.0, 6.021, 0.0], [-2.007, 2.007, 1.419], [-2.007, 6.021, 1.419], [-2.007, 10.034, 1.419], [2.007, 2.007, 1.419], [-2.007, 4.014, 2.838], [-2.007, 8.028, 2.838], [-6.021, 8.028, 2.838], [2.007, 4.014, 2.838], [0.0, 0.0, 4.257], [0.0, 4.014, 4.257], [-4.014, 4.014, 4.257], [-4.014, 8.028, 4.257], [0.063, 1.991, 5.75], [0.028, 6.015, 5.665], [-4.08, 6.014, 5.65], [-4.038, 10.061, 5.691], [-2.048, 6.051, 6.968], [2.027, 5.993, 7.114], [-6.066, 6.125, 7.116], [-5.938, 9.971, 7.25], [-2.186, 8.041, 8.346], [-1.924, 4.082, 8.456], [1.897, 4.02, 8.632], [-5.825, 7.967, 8.746], [-0.081, 7.528, 9.37], [0.041, 0.76, 9.484], [-0.139, 4.211, 10.228], [-2.853, 7.071, 10.586], [-2.53, 4.547, 11.141], [-5.294, 7.511, 11.293], [2.135, 4.017, 11.367], [-4.953, 5.087, 11.439], [-0.481, 6.469, 11.467], [-3.364, 9.411, 11.521], [0.058, 2.019, 11.56], [-2.191, 2.274, 11.736], [-7.555, 7.694, 11.754], [-4.214, 8.37, 13.431], [-3.857, 6.042, 13.421], [-1.885, 8.022, 13.463], [1.104, 3.025, 13.52], [-1.261, 3.418, 13.525], [-1.556, 5.725, 13.534], [-6.542, 8.716, 13.544], [-4.613, 10.754, 13.547], [0.819, 5.325, 13.569], [-2.228, 2.374, 15.516], [-4.903, 5.036, 15.415], [-7.565, 7.705, 15.498], [2.129, 4.034, 15.524], [-0.561, 6.714, 15.476], [-3.226, 9.366, 15.439], [-5.202, 7.355, 15.445], [0.111, 2.044, 15.468], [-2.576, 4.724, 15.487], [-1.568, 5.716, 17.463], [-4.226, 8.37, 17.419], [1.128, 3.033, 17.429], [-1.227, 3.368, 17.458], [-3.906, 6.033, 17.451], [-6.57, 8.71, 17.411], [-4.539, 10.701, 17.434], [0.773, 5.391, 17.46], [-1.887, 8.054, 17.453], [-4.907, 5.056, 19.398], [-7.575, 7.706, 19.39], [-2.219, 2.349, 19.408], [-0.545, 6.704, 19.461], [-3.247, 9.398, 19.43], [2.136, 4.011, 19.377], [0.133, 2.004, 19.398], [-2.555, 4.71, 19.444], [-5.249, 7.404, 19.39]]}, "structure_relaxed_in_r2scan": {"lattice_angstrom": [[4.014, 4.014, 0.0], [-8.028, 8.028, 0.0], [-3.534, 3.699, 35.116]], "species": ["P", "Rh", "P", "Rh", "Rh", "P", "Rh", "Rh", "Rh", "P", "P", "P", "Rh", "Rh", "Rh", "Rh", "Rh", "Rh", "Al", "Al", "Al", "Al", "Al", "As", "As", "As", "As", "Al", "Al", "Al", "Al", "As", "As", "As", "As", "Al", "Al", "Al", "Al", "As", "As", "As", "As", "Al", "Al", "Al", "Al", "As", "As", "As", "As", "Al", "Al", "Al", "Al", "As", "As", "As", "As", "Al", "Al", "Al", "Al", "As", "As", "As", "As", "Al", "Al", "Al", "Al", "As", "As", "As", "As", "Al", "Al", "Al", "Al", "Rh", "Rh", "Rh", "Al", "Rh", "Rh", "Rh", "P", "P", "P", "Rh", "Rh", "P", "Rh", "P", "Rh", "Rh", "Rh", "P", "P", "P", "Rh", "Rh", "Rh", "Rh", "Rh", "Rh", "P", "P", "P", "Rh", "Rh", "Rh", "Rh", "Rh", "Rh", "P", "P", "P", "Rh", "Rh", "Rh", "Rh", "Rh", "Rh"], "cartesian_positions_angstrom": [[-3.326, 7.255, -13.949], [-0.427, 2.416, -13.777], [-0.652, 4.721, -13.914], [1.622, 4.338, -13.76], [-5.594, 7.632, -13.804], [-5.995, 10.006, -13.819], [-2.925, 4.934, -13.752], [-3.55, 9.561, -13.795], [-1.055, 7.056, -13.767], [2.677, 5.261, -11.986], [-6.629, 6.716, -12.022], [-0.001, 8.013, -11.977], [-4.922, 10.963, -11.902], [-7.053, 9.034, -11.917], [0.165, 5.702, -11.665], [-4.136, 6.312, -11.65], [-1.628, 3.475, -11.445], [-2.355, 8.538, -11.374], [0.915, 3.361, -10.763], [-4.889, 8.641, -10.734], [-1.987, 5.994, -10.317], [1.432, 5.998, -9.621], [-5.413, 6.024, -9.608], [-1.998, 7.889, -8.583], [-2.01, 4.118, -8.572], [1.925, 3.923, -8.487], [-5.938, 8.093, -8.479], [4.011, 4.009, -7.162], [0.004, 8.027, -7.122], [-3.971, 8.034, -7.064], [-0.036, 4.0, -7.064], [-0.02, 1.976, -5.685], [-0.011, 6.03, -5.674], [-4.004, 6.008, -5.672], [-3.994, 10.059, -5.685], [-2.007, 10.034, -4.257], [2.007, 2.007, -4.257], [-2.007, 2.007, -4.257], [-2.007, 6.021, -4.257], [-6.021, 8.028, -2.838], [2.007, 4.014, -2.838], [-2.007, 4.014, -2.838], [-2.007, 8.028, -2.838], [0.0, 8.028, -1.419], [-4.014, 8.028, -1.419], [0.0, 0.0, -1.419], [0.0, 4.014, -1.419], [-4.014, 6.021, 0.0], [-4.014, 10.034, 0.0], [0.0, 2.007, 0.0], [0.0, 6.021, 0.0], [-2.007, 2.007, 1.419], [-2.007, 6.021, 1.419], [-2.007, 10.034, 1.419], [2.007, 2.007, 1.419], [-2.007, 4.014, 2.838], [-2.007, 8.028, 2.838], [-6.021, 8.028, 2.838], [2.007, 4.014, 2.838], [0.0, 0.0, 4.257], [0.0, 4.014, 4.257], [-4.014, 4.014, 4.257], [-4.014, 8.028, 4.257], [0.034, 1.993, 5.726], [-0.019, 6.031, 5.677], [-4.096, 6.019, 5.652], [-4.026, 10.053, 5.673], [-2.097, 6.105, 7.026], [1.994, 6.004, 7.108], [-6.074, 6.126, 7.141], [-5.95, 9.969, 7.197], [-2.257, 8.089, 8.47], [-1.961, 4.093, 8.44], [1.882, 3.997, 8.564], [-5.822, 8.01, 8.708], [-0.116, 7.479, 9.366], [0.015, 0.673, 9.48], [-0.136, 4.103, 10.161], [-2.803, 6.983, 10.842], [-2.558, 4.473, 11.043], [-5.297, 7.548, 11.299], [2.144, 4.042, 11.311], [-4.951, 5.114, 11.367], [-0.404, 6.302, 11.415], [-3.37, 9.419, 11.373], [0.148, 1.979, 11.522], [-2.111, 2.268, 11.732], [-7.547, 7.665, 11.771], [-4.178, 8.319, 13.371], [-3.787, 5.999, 13.324], [-1.851, 7.998, 13.345], [1.154, 3.008, 13.537], [-1.186, 3.457, 13.437], [-1.488, 5.727, 13.539], [-6.526, 8.679, 13.535], [-4.596, 10.671, 13.479], [0.906, 5.31, 13.56], [-2.188, 2.358, 15.483], [-4.852, 5.005, 15.367], [-7.513, 7.653, 15.448], [2.203, 3.992, 15.496], [-0.524, 6.72, 15.414], [-3.158, 9.326, 15.363], [-5.135, 7.295, 15.383], [0.113, 2.037, 15.415], [-2.528, 4.692, 15.43], [-1.526, 5.697, 17.411], [-4.172, 8.325, 17.335], [1.164, 2.988, 17.36], [-1.187, 3.361, 17.434], [-3.843, 5.995, 17.4], [-6.524, 8.684, 17.312], [-4.48, 10.63, 17.366], [0.799, 5.371, 17.39], [-1.848, 8.024, 17.405], [-4.852, 5.038, 19.338], [-7.522, 7.667, 19.266], [-2.184, 2.316, 19.333], [-0.503, 6.69, 19.414], [-3.166, 9.39, 19.374], [2.187, 3.972, 19.268], [0.178, 1.934, 19.332], [-2.527, 4.694, 19.423], [-5.203, 7.388, 19.296]]}}], "notes_on_the_results": {"notes": ["the chemical potentials given are in the middle of the range that the two crystals allow; the search could add or remove atoms at those, as if from a reservoir, and the interface energy includes what that gained; had the two crystals been their only source, with pure elements left over, the same cells would give about 1.8 J/m², or less if those elements reacted in turn"]}, "run_times": ["structure search with the learned potential PET-MAD, 3 runs (124 to 154 atoms): 639 to 1,041 s each on 16 vCPUs (AMD EPYC).", "r²SCAN relaxation in our DFT code, 2 runs (124 to 140 atoms): 77 to 212 s each on 16 vCPUs (AMD EPYC).", "r²SCAN single point in our DFT code (140 atoms): 1,514 s on 16 vCPUs (Intel Xeon).", "r²SCAN single point in our DFT code (124 atoms): 340 s on 16 vCPUs (Intel Xeon)."]}